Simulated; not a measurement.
{"reaction": "[Mg(H₂O)₆]²⁺ + C₆H₄O₂²⁻ ⇌ [Mg(C₆H₄O₂)(H₂O)₄] + 2 H₂O", "what": "Binding of C₆H₄O₂²⁻, to give Mg(II) with 1 × catecholate, at a net charge of 0", "ligand": {"name": "catecholate", "as_a_neutral_molecule": "C₆H₆O₂", "SMILES_without_its_movable_protons,_and_with_its_donors_numbered": "[O-:1]c1ccccc1[O-:2]"}, "about": "An equilibrium in water at 25 °C and infinite dilution, of the sort that decides what wet etches, cleans and polishes dissolve and keep in solution. A complex here has one central atom, and is given in its lowest form found, with whatever number of bound waters that has. Ions and ligands are crossed to fill series, so many of these species would really precipitate, polymerise or react further, or form too slowly to be seen, and none of that is considered.", "series": ["Binding of C₆H₄O₂²⁻, to give M(II) with 1 × catecholate, at a net charge of 0", "Binding of L, with a charge of −2, to give Mg(II) with 1 × L, at a net charge of 0", "Binding of C₆H₄O₂²⁻, to give Mg(II) with n × catecholate, at a net charge of +2 − 2n"], "method": {"solvent": "There are two models of the water, both inside a continuum. The fuller one gives each solute 12 explicit outer waters, beyond any that are bound to its centre. The other has no outer waters. The continuum has no hydrogen bonds, and hydrates small or highly charged ions too weakly, so without outer waters a reaction that neutralises charge is often too favourable by many powers of ten.", "structures": "The learned potential OrbMol-v2, with a cheap continuum and corrections from DFT, searched the number of bound waters, the donors, the protons' places, the shape and the conformation. The lowest forms were then relaxed in B3LYP-D4 by PySCF, in C-PCM water with SMD's radii, with def2-SVP on H to F, def2-TZVP on heavier atoms (less the main groups' f functions), and diffuse functions on N, chalcogens and halogens. They were ranked by their free energy in ωB97M-V, the main method, less 8 kJ/mol for each bound water, which is our estimate of its gain from outer waters. The lowest was given outer waters, as were any close second and any likely form with one or two more bound waters, which may last only among outer ones. The lowest of those was then taken, by that method and the potential's vibrations, or by DFT's own where those were in doubt. It's used in every method. The model with no outer waters uses the form from which that cluster was begun, which needn't be its own lowest. Except under its clusters, a species is described below as it is with no outer waters.", "outer_waters": "The learned potential searched about 250 arrangements of the outer waters on that form, and B3LYP-D4 relaxed the whole of the likeliest cluster in which the solute keeps its protons and ligands. Its vibrations are from one-sided differences of DFT's forces, less the potential's estimate of their anharmonic error. A solute X has the chemical potential of X(H₂O)₁₂, less that of (H₂O)₁₂ at a twelfth of the liquid's concentration. One minimum so stands for the liquid's many arrangements. Bound waters may come off as it relaxes, which leaves more than 12 outer ones, and those further ones are subtracted at water's own chemical potential. The solute's conformation isn't searched again among the waters, so it may keep an inner hydrogen bond that they would really open. A free ligand, or an ion with only water's ligands, usually has the mean of two or three independent searches. Any CCSD(T) value with outer waters is ωB97M-V's, plus what CCSD(T) changes in the reaction without them, in which each proton is for this counted as H₃O⁺ less H₂O. There is none if a species has another form among the waters.", "free_energies": "All methods share the terms for nuclear motion: a rigid rotor with B3LYP-D4's unscaled harmonic vibrations, from differences of its forces, with Grimme's free-rotor entropy for modes under about 100 cm⁻¹. Small imaginary wavenumbers, which waters' nearly free turns often give, count as real. The terms include the spin's multiplicity and the symmetry number, which for a complex and its clusters is that of its donors on the nearest ideal polyhedron, halved if it's chiral and its ligand isn't. A linear complex has the whole molecule's, if that is larger. Other forms, conformers and orbital degeneracy aren't counted. Solutes are at 1 mol/L, and water is the pure liquid.", "energies": "Final energies are single points by PySCF, in the def2-TZVPD basis with density fitting, in SMD's continuum of water at 25 °C, with SMD18's radii for Br and I and at least 2 Å for each metal. Elements past Kr have def2's scalar-relativistic core potentials, and there is no other relativity, no spin–orbit coupling and no counterpoise correction. The second continuum is C-PCM, with 1.2 times the van der Waals radii (1.32 Å for H, and at least 2.4 Å for metals) and no surface tensions. The values in a vacuum are on the same structures. There most ions with two or more negative charges don't bind their last electrons, which only the basis holds in.", "water": "With outer waters, a water molecule's chemical potential is the step from (H₂O)₁₂ to (H₂O)₁₃, by the means of about 16 searches of each. Without them, it's that of one molecule in the continuum, at 55.34 mol/L.", "properties": "Charges, spins and Wiberg's bond orders are of ωB97M-V's orbitals in SMD, in intrinsic atomic orbitals that are built on the free atoms' Hartree–Fock orbitals. The frontier levels are that calculation's too, where the lowest empty one is often a diffuse state, and the dipole is about the centre of mass.", "tests": "Of 464 species that were searched again with twice the starts, 13 came out over 14 kJ/mol lower with outer waters, which is 2.5 powers of ten in a constant, and 13 as much higher. The largest fall was 25 kJ/mol. Of 925 searches of outer waters on ions that had several, 1 ended over 25 kJ/mol above their middle one, or the lower of two. Such a stray is left out, but wouldn't be noticed in a complex with a ligand, which nearly always has only one. In 189 reactions with no outer waters, ωB97M-V/def2-QZVPPD was 2.9 kJ/mol from the main method on average (4.2% of their free energies' mean size). In 189 reactions with no outer waters, ωB97M-V by Psi4 was 0.9 kJ/mol from the main method on average (1.3% of their free energies' mean size).", "runs": "The runs below include those on rival forms, whose warnings needn't apply to the forms that are used."}, "results": [{"model": "with 12 outer waters", "equation": "[Mg(H₂O)₆]²⁺ + C₆H₄O₂²⁻ ⇌ [Mg(C₆H₄O₂)(H₂O)₄] + 2 H₂O", "known_error": "Against 553 binding constants that were measured, or follow from measured constants, ωB97M-V's values with 12 outer waters were 2.5 powers of ten off on average (50% of their mean size), with a mean error of +1.8. The other methods' average misses were: PBE0-D3(BJ) 3.3, r²SCAN-D4 2.9, CCSD(T) 2.5 (on 131). Between like-charged cases that differ only in the ion or the ligand, the 2741 changes were off by 67% of their measured mean size, and 92% of the 1754 of a power of ten or more had the right sign. Within one oxidation state, the 2708 changes were off by 67% of their measured mean size, and 92% of the 1736 of a power of ten or more had the right sign. The check of ωB97M-V, whose marks were 2 powers of ten, 50% and 85%, was missed. For the 172 with a ligand that we class, like this one, as binding by two donors, the mean error was +2.3, with a standard deviation of 1.8. For the 77 with this case's charges, the mean error was +2.1, with a standard deviation of 2.1. For the 8 with this ion, the mean error was +4.2, with a standard deviation of 4.9. For the 9 with this ligand, the mean error was +2.7, with a standard deviation of 2.2.", "scatter": "Independent searches of one solute's outer waters scatter by about 6 kJ/mol, which here is a standard deviation of about 1.3 in the value.", "log₁₀ K of binding": {"ωB97M-V": 11.2, "PBE0-D3(BJ)": 11.1, "r²SCAN-D4": 9.7}, "agreement": "The 3 methods agree in sign, and span 1.5, or 13% of ωB97M-V's value. They share the structures and the model of the water, whose errors aren't in that spread."}, {"model": "with no outer waters", "equation": "[Mg(H₂O)₆]²⁺ + C₆H₄O₂²⁻ ⇌ [Mg(C₆H₄O₂)(H₂O)₄] + 2 H₂O", "known_error": "Against 553 binding constants that were measured, or follow from measured constants, ωB97M-V's values with no outer waters were 9.3 powers of ten off on average (185% of their mean size), with a mean error of +9.3. The other methods' average misses were: PBE0-D3(BJ) 10.0, r²SCAN-D4 10.1, LC-ωPBE-D3(BJ) 10.4, CCSD(T) 9.1 (on 188). Between like-charged cases that differ only in the ion or the ligand, the 2741 changes were off by 121% of their measured mean size, and 93% of the 1754 of a power of ten or more had the right sign. Within one oxidation state, the 2708 changes were off by 120% of their measured mean size, and 93% of the 1736 of a power of ten or more had the right sign. The check of ωB97M-V, whose marks were 2 powers of ten, 50% and 85%, was missed. For the 172 with a ligand that we class, like this one, as binding by two donors, the mean error was +9.8, with a standard deviation of 4.6. For the 77 with this case's charges, the mean error was +10.2, with a standard deviation of 3.4. For the 8 with this ion, the mean error was +10.5, with a standard deviation of 6.7. For the 9 with this ligand, the mean error was +15.7, with a standard deviation of 6.3.", "log₁₀ K of binding": {"ωB97M-V": 20.4, "PBE0-D3(BJ)": 19.9, "r²SCAN-D4": 19.5, "LC-ωPBE-D3(BJ)": 20.7}, "agreement": "The 4 methods agree in sign, and span 1.2, or 6% of ωB97M-V's value. They share the structures and the model of the water, whose errors aren't in that spread.", "in_another_continuum": {"ωB97M-V in C-PCM": 28.9}}], "free_energy's_parts_kJ_per_mol": {"ωB97M-V energy in a vacuum": -1610.0, "ωB97M-V SMD solvation": 1500.8, "B3LYP-D4 nuclear motion, with spin and symmetry": -7.4, "total with no outer waters": -116.5, "ωB97M-V change to the model with outer waters": 52.6, "total with 12 outer waters": -64.0}, "species": [{"species": "[Mg(H₂O)₆]²⁺", "spin": "singlet", "coordination_number": 6, "shape": "octahedral", "bonds_to_the_centre": [{"donor": "H₂O", "B3LYP-D4_lengths_Å": [2.085, 2.085, 2.086, 2.086, 2.086, 2.086], "ωB97M-V_bond_orders": [0.09, 0.09, 0.09, 0.09, 0.09, 0.09]}], "ωB97M-V_charges_e": {"Mg": 1.67, "H₂O, on average": 0.06}, "most_positive_proton": {"on": "O", "ωB97M-V_charge_e": 0.436, "B3LYP-D4_bond_length_Å": 0.97}, "ωB97M-V_levels_eV": {"highest filled": -12.231, "lowest empty": 0.372}, "ωB97M-V_dipole_D": 0.16, "ωB97M-V_SMD_solvation_energy_kJ_per_mol": -878.1, "B3LYP-D4_zero_point_energy_kJ_per_mol": 380.1, "B3LYP-D4_symmetric_stretch_of_the_bonds_to_the_centre_cm⁻¹": 332, "symmetry_number": 24, "searched": {"relaxations by the learned potential": 264, "constitutions ranked by DFT": 9, "forms that DFT began to relax": 6}, "other_forms": [{"form": "[Mg(H₂O)₅]²⁺", "spin": "singlet", "shape": "trigonal bipyramidal", "donors": {"H₂O": 5}, "free_energy_above_it_with_no_outer_waters_kJ_per_mol": {"ωB97M-V": 18.7, "PBE0-D3(BJ)": 16.6, "r²SCAN-D4": 20.1, "LC-ωPBE-D3(BJ)": 15.7}}], "its_clusters_with_outer_waters": [{"hydrogen_bonds_given_to_the_outer_waters": 10, "hydrogen_bonds_taken_from_them": 3, "ωB97M-V_charge_on_them_e": 0.54, "B3LYP-D4_bonds_to_the_centre_Å": {"H₂O": [2.044, 2.091, 2.097, 2.108, 2.116, 2.134]}, "ωB97M-V_chemical_potential_less_that_with_no_outer_waters_kJ_per_mol": -10.9}, {"hydrogen_bonds_given_to_the_outer_waters": 11, "hydrogen_bonds_taken_from_them": 4, "ωB97M-V_charge_on_them_e": 0.52, "B3LYP-D4_bonds_to_the_centre_Å": {"H₂O": [2.077, 2.101, 2.101, 2.102, 2.118, 2.119]}, "ωB97M-V_chemical_potential_less_that_with_no_outer_waters_kJ_per_mol": -5.4}, {"hydrogen_bonds_given_to_the_outer_waters": 11, "hydrogen_bonds_taken_from_them": 4, "ωB97M-V_charge_on_them_e": 0.55, "B3LYP-D4_bonds_to_the_centre_Å": {"H₂O": [2.08, 2.086, 2.103, 2.107, 2.119, 2.124]}, "ωB97M-V_chemical_potential_less_that_with_no_outer_waters_kJ_per_mol": -5.2}]}, {"species": "C₆H₄O₂²⁻", "spin": "singlet", "ωB97M-V_most_negative_donor's_charge_e": -0.92, "ωB97M-V_levels_eV": {"highest filled": -6.271, "lowest empty": 1.374}, "ωB97M-V_dipole_D": 12.17, "ωB97M-V_SMD_solvation_energy_kJ_per_mol": -926.7, "B3LYP-D4_zero_point_energy_kJ_per_mol": 218.0, "symmetry_number": 2, "searched": {"relaxations by the learned potential": 132, "constitutions ranked by DFT": 1, "forms that DFT began to relax": 3}, "its_clusters_with_outer_waters": [{"hydrogen_bonds_given_to_the_outer_waters": 0, "hydrogen_bonds_taken_from_them": 6, "ωB97M-V_charge_on_them_e": -0.68, "ωB97M-V_chemical_potential_less_that_with_no_outer_waters_kJ_per_mol": -67.7}, {"hydrogen_bonds_given_to_the_outer_waters": 0, "hydrogen_bonds_taken_from_them": 6, "ωB97M-V_charge_on_them_e": -0.68, "ωB97M-V_chemical_potential_less_that_with_no_outer_waters_kJ_per_mol": -67.4}, {"hydrogen_bonds_given_to_the_outer_waters": 0, "hydrogen_bonds_taken_from_them": 6, "ωB97M-V_charge_on_them_e": -0.65, "ωB97M-V_chemical_potential_less_that_with_no_outer_waters_kJ_per_mol": -65.4}]}, {"species": "[Mg(C₆H₄O₂)(H₂O)₄]", "spin": "singlet", "coordination_number": 6, "shape": "octahedral", "opposite_each_other": ["H₂O and H₂O", "H₂O and phenolic O of C₆H₄O₂", "H₂O and phenolic O of C₆H₄O₂"], "bonds_to_the_centre": [{"donor": "phenolic O of C₆H₄O₂", "B3LYP-D4_lengths_Å": [2.01, 2.015], "ωB97M-V_bond_orders": [0.12, 0.12]}, {"donor": "H₂O", "B3LYP-D4_lengths_Å": [2.111, 2.114, 2.151, 2.155], "ωB97M-V_bond_orders": [0.09, 0.08, 0.08, 0.08]}], "ωB97M-V_charges_e": {"Mg": 1.65, "C₆H₄O₂": -1.84, "H₂O, on average": 0.05}, "most_positive_proton": {"on": "O", "ωB97M-V_charge_e": 0.432, "B3LYP-D4_bond_length_Å": 0.97}, "ωB97M-V_levels_eV": {"highest filled": -6.894, "lowest empty": 0.529}, "ωB97M-V_dipole_D": 18.4, "ωB97M-V_SMD_solvation_energy_kJ_per_mol": -242.5, "B3LYP-D4_zero_point_energy_kJ_per_mol": 479.2, "symmetry_number": 2, "searched": {"relaxations by the learned potential": 528, "constitutions ranked by DFT": 64, "forms that DFT began to relax": 10}, "other_forms": [{"form": "[Mg(C₆H₄O₂)(H₂O)₃]", "spin": "singlet", "shape": "trigonal bipyramidal", "donors": {"phenolic O of C₆H₄O₂": 2, "H₂O": 3}, "free_energy_above_it_with_no_outer_waters_kJ_per_mol": {"ωB97M-V": 6.0, "PBE0-D3(BJ)": 3.5, "r²SCAN-D4": 8.4, "LC-ωPBE-D3(BJ)": 2.7}}, {"form": "[Mg(C₆H₅O₂)(OH)(H₂O)₃]", "spin": "singlet", "shape": "octahedral", "donors": {"phenolic OH of C₆H₅O₂": 1, "phenolic O of C₆H₅O₂": 1, "H₂O": 3, "OH": 1}, "the_ligands'_movable_protons_are_on": {"phenolic O, bound to the centre": 1}, "free_energy_above_it_with_no_outer_waters_kJ_per_mol": {"ωB97M-V": 22.8, "PBE0-D3(BJ)": 26.0, "r²SCAN-D4": 27.8, "LC-ωPBE-D3(BJ)": 21.9}}], "B3LYP-D4_harmonic_wavenumbers_cm⁻¹": "28 62 74 78 95 107 110 126 132 138 140 145 175 207 219 230 244 266 297 316 326 344 369 371 389 468 470 479 481 491 503 528 587 610 617 747 758 793 858 872 923 965 1042 1102 1139 1228 1278 1290 1352 1465 1513 1569 1576 1577 1581 1602 1609 3145 3149 3162 3177 3763 3763 3766 3769 3836 3836 3840 3846", "B3LYP-D4_atoms_Å": "Mg 0.000 0.000 0.000; O -0.309 -1.769 -0.903; C -1.573 -1.858 -1.327; C -2.084 -2.976 -2.006; C -3.424 -3.026 -2.435; C -4.272 -1.946 -2.186; C -3.783 -0.814 -1.508; C -2.451 -0.740 -1.070; O -1.945 0.313 -0.423; H -1.411 -3.819 -2.197; H -3.793 -3.911 -2.962; H -5.316 -1.973 -2.515; H -4.442 0.038 -1.308; O 0.774 0.899 -1.799; O -0.324 -0.813 1.965; O 2.038 -0.357 0.432; O 0.133 1.890 0.931; H -0.774 -0.241 2.607; H -0.557 2.538 0.719; H 2.325 -0.450 1.353; H 0.521 1.819 -1.973; H -0.829 -1.642 1.967; H 2.727 0.163 -0.009; H 0.968 2.384 0.914; H 0.543 0.416 -2.608", "its_clusters_with_outer_waters": [{"hydrogen_bonds_given_to_the_outer_waters": 7, "hydrogen_bonds_taken_from_them": 6, "ωB97M-V_charge_on_them_e": -0.05, "B3LYP-D4_bonds_to_the_centre_Å": {"phenolic O of C₆H₄O₂": [2.051, 2.057], "H₂O": [2.095, 2.121, 2.147, 2.148]}, "ωB97M-V_chemical_potential_less_that_with_no_outer_waters_kJ_per_mol": -39.5}], "the_first_cluster's_B3LYP-D4_atoms_Å": "Mg 0.000 0.000 0.000; O -1.037 -1.472 -0.982; C -2.350 -1.182 -1.063; C -3.297 -2.069 -1.591; C -4.659 -1.726 -1.635; C -5.080 -0.483 -1.155; C -4.141 0.421 -0.630; C -2.778 0.094 -0.579; O -1.848 0.901 -0.048; H -2.957 -3.040 -1.962; H -5.383 -2.434 -2.046; H -6.138 -0.209 -1.184; H -4.459 1.394 -0.245; O 0.766 0.791 -1.843; O -0.410 -0.722 1.981; O 1.777 -1.103 0.118; O 0.776 1.745 0.923; H -1.016 -0.092 2.426; H 0.208 2.521 0.689; H 2.049 -1.392 1.014; H 0.451 1.688 -2.133; H -0.890 -1.594 2.016; H 2.550 -0.644 -0.284; H 1.680 1.995 0.682; H 0.567 0.161 -2.577; O -2.840 5.069 1.437; H -2.348 5.615 2.069; H -3.339 4.417 1.994; O -0.120 3.270 -2.496; H 0.607 3.898 -2.624; H -0.513 3.497 -1.615; O -2.572 0.994 2.532; H -2.328 1.081 1.568; H -3.115 0.172 2.549; O -4.199 3.150 2.828; H -4.304 3.331 3.774; H -3.620 2.345 2.778; O -1.623 -3.132 2.174; H -1.010 -3.480 2.864; H -1.308 -3.533 1.324; O 3.450 0.584 -1.267; H 3.958 0.220 -2.008; H 2.557 0.783 -1.635; O 0.402 -3.920 3.900; H 0.253 -3.786 4.848; H 1.020 -3.199 3.634; O -0.652 -3.959 -0.242; H -0.753 -3.016 -0.583; H 0.303 -4.088 -0.143; O -1.163 3.427 -0.011; H -1.632 2.547 -0.054; H -1.744 4.041 0.498; O -3.897 -1.473 2.248; H -3.137 -2.094 2.219; H -4.114 -1.303 1.316; O 1.903 -1.797 2.862; H 2.478 -1.283 3.448; H 1.086 -1.253 2.739; O 0.004 -1.330 -3.415; H 0.722 -1.973 -3.515; H -0.400 -1.523 -2.520"}], "run_times": ["a search by a learned potential (OrbMol-v2, with a cheap continuum), with single points by B3LYP-D4 in C-PCM water in PySCF, 4 runs (3 to 28 atoms): 18 to 917 s each on 8 vCPUs (AMD EPYC).", "relaxation of the likeliest forms by B3LYP-D4 in C-PCM water, in PySCF, 5 runs (16 to 28 atoms): 111 to 996 s each on 8 vCPUs (AMD EPYC).", "a search by a learned potential (OrbMol-v2, with a cheap continuum), with single points and forces by B3LYP-D4 in C-PCM water in PySCF, 3 runs (22 to 28 atoms): 144 to 830 s each on 8 vCPUs (AMD EPYC, Intel Xeon).", "relaxation of the likeliest forms by B3LYP-D4 in C-PCM water, in PySCF, 2 runs (3 to 12 atoms): 17 to 85 s each on 4 vCPUs (AMD EPYC).", "vibrations by B3LYP-D4 in C-PCM water, in PySCF, 2 runs (3 to 12 atoms): 5 to 221 s each on 4 vCPUs (AMD EPYC).", "def2-TZVPD single points in PySCF, in four functionals in SMD water, and in ωB97M-V also in C-PCM and a vacuum, 10 runs (3 to 25 atoms): 11 to 1,294 s each on 4 vCPUs (AMD EPYC, Intel Xeon).", "vibrations by B3LYP-D4 in C-PCM water, in PySCF, 6 runs (16 to 25 atoms): 158 to 859 s each on 16 vCPUs (AMD EPYC, Intel Xeon).", "a search of outer waters by a learned potential (OrbMol-v2, with a cheap continuum), 7 runs (48 to 61 atoms): 934 to 1,400 s each on 32 vCPUs (AMD EPYC, Intel Xeon).", "relaxation with outer waters by B3LYP-D4 in C-PCM water, in PySCF, 7 runs (48 to 61 atoms): 471 to 1,096 s each on 16 vCPUs (AMD EPYC).", "vibrations with outer waters by B3LYP-D4 in C-PCM water, in PySCF, 15 runs (48 to 61 atoms): 985 to 3,038 s each on 32 vCPUs (AMD EPYC, Intel Xeon).", "def2-TZVPD single points in PySCF, in three functionals in SMD water, 6 runs (48 to 55 atoms): 778 to 1,150 s each on 16 vCPUs (AMD EPYC, Intel Xeon).", "def2-TZVPD single points in PySCF, in four functionals in SMD water, and in ωB97M-V also in C-PCM and a vacuum, 2 runs (28 atoms): 661 to 787 s each on 8 vCPUs (AMD EPYC).", "def2-TZVPD single points in PySCF, in three functionals in SMD water (61 atoms): 999 s on 32 vCPUs (AMD EPYC)."]}